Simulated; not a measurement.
{"material": "amorphous SiO₂/largely crystalline HfO₂ with an oxide layer of 50% Sc and 50% Ta, at 10.9×10¹⁴ cations/cm²", "family": "thinner and thicker dipole layers between amorphous silica and largely crystalline hafnia", "design": {"dopant": "Ta", "codopant": "Sc", "share": 50, "cations": 12}, "added_cations_1e14_per_cm2": {"Sc": 5.44, "Ta": 5.44}, "method": "Learned potentials made this structure. NEP89 quenched the two films, and PET-MAD relaxed them, and then, with every mass set to 25 u, melted the middle of the stack at 5000 K, held it at 3200 K for 4.5 ps, cooled it to 1400 K in 9 ps and then to 100 K, and relaxed it. r²SCAN at 500 eV (PAW, Γ point, dipole correction) then relaxed it for up to 12 steps, towards 0.12 eV/Å. Atoms tagged 0 stayed where the potentials put them, and those tagged 2 moved as one body. The undoped stacks' and crystalline oxides' values were calculated beforehand in the DFT code, with the same PAW files. A threshold shift is the vacuum step of a blank, which is the same stack with a layer of HfO₂, less this stack's. The blank's layer has as many cations as this one. What HSE06 adds to the blank is taken from a blank with eight. No cell was tested for whether bonds still join the silica to the hafnia.", "check_against_measurements": "At this dose the method failed its check. With La, Al and Y, mean shifts from the blank were 0.37 V off, where predicting no shift gives 0.29, though the three came out in the measured order. From the stack with no layer, which wasn't the check's zero, they were 0.20 V off. The measured values were interpolated or scaled from other doses, and the other elements and quantities are unchecked at this one. Measured with Sc alone, in other stacks: −0.05 V for a whole film of its oxide, with fixed charge taken out (Adachi et al., ECS Transactions 11(4), 157, 2007). Measured with Ta alone, in other stacks: about +0.1 V from a cap of unknown dose (Sato et al., VLSI Symposium 2008).", "limits": "There is no silicon channel, gate metal or fixed charge, and the layer was put at the interface by hand. The potentials have no explicit long-range electrostatics. PET-MAD's energies favour large dipoles more than r²SCAN's do, so it probably exaggerates differences between layers. The slab's free faces can set its gap. The melt's height is fixed by an assumed volume for each oxide, which the added thickness mostly repeats.", "note": "This is one small glass. Its step scatters from glass to glass by 0.6 to 1.2 V, depending on the layer, so only the mean of many is a prediction. A state's shares are as the DFT code divides it among the atoms, and another division would give other shares.", "zero_of_the_shifts": "The blank only adds HfO₂ to HfO₂, which should shift nothing, yet its vacuum step lies 0.41 ± 0.05 V from that of the stack with no layer, for an unknown cause. So the zero of these shifts is unsure by about that much, and those from the blank were mostly more negative than the measured ones. This layer's mean shift is negative from the blank and positive from the stack with no layer, so the calculation doesn't show which way it moves a threshold.", "threshold_shift_of_all_cells_V": {"mean": -0.111, "standard_error": 0.075, "cells": 128, "mean_from_the_stack_with_no_layer": 0.299}, "r2SCAN": {"vacuum_step_hafnia_less_silica_eV": -2.048, "slab_gap_eV": 4.307, "highest_filled_state_shares": {"O": 0.94, "Si": 0.0, "Hf": 0.04, "Sc": 0.02, "Ta": 0.0}, "lowest_empty_state_shares": {"O": 0.4, "Si": 0.0, "Hf": 0.57, "Sc": 0.02, "Ta": 0.01}, "threshold_shift_V": 0.292, "largest_force_left_eV_per_angstrom": 0.494, "dopants": {"Sc": {"effective_coordination_number": 5.15, "oxygen_bond_angstrom": 2.074, "share_of_its_oxygens_on_Si": 0.21, "share_of_its_oxygens_on_Hf": 0.82}, "Ta": {"effective_coordination_number": 5.02, "oxygen_bond_angstrom": 1.936, "share_of_its_oxygens_on_Si": 0.44, "share_of_its_oxygens_on_Hf": 0.28}}, "Si_O_Si_bridges": 40, "oxygens_on_one_Si": 16, "O_O_bonds": 0}, "structure_from_the_learned_potentials": {"cell_angstrom": [10.5, 10.5, 31.0], "elements": "O O O O O O O O O Si O O Si Si O Si Si Si O O O O O O O Si O O O O O Si O O O O O O O O O O Si Si Si O Si O O O Si O O O Si Si O O Si Si Si O Si O Si Si O O Si O Si Si O Hf O O Hf Hf Hf O O Hf Hf O O O O Hf O O O O Hf Hf Hf Hf Hf O O O O Hf Hf O O O Hf O Hf O O O Hf Hf O O Hf O O Hf O Hf O O O Hf Hf O O O O O O Hf O O O O O O O O O O Sc O Sc O O Ta Ta Ta O O O O O Sc O Ta Sc O O Sc O Ta O O O Sc O O Ta O O O O O O O", "tags": "011011101101010001010010001001110010000111001101111111010001000001001111211122121221111211221111112221122222122211212222221212211111221222121111111111111111111111111111111111111111", "positions_angstrom": [[2.528, 2.356, 8.001], [2.242, 9.37, 10.836], [9.258, 10.062, 11.002], [9.384, 2.866, 5.728], [3.241, 1.633, 12.692], [1.791, 4.15, 12.051], [4.397, 4.151, 13.082], [5.701, 1.542, 8.386], [4.464, 2.52, 10.758], [1.711, 7.954, 10.171], [9.777, 0.232, 5.997], [2.298, 6.651, 10.996], [1.121, 2.605, 8.775], [7.225, 2.253, 12.036], [4.651, 5.591, 5.458], [5.046, 5.304, 8.612], [5.757, 1.38, 6.773], [9.267, 8.896, 9.853], [10.267, 6.33, 7.813], [7.395, 3.874, 11.903], [6.161, 8.542, 8.115], [0.676, 4.146, 8.618], [4.043, 9.242, 12.766], [8.3, 8.687, 6.446], [2.06, 7.514, 8.599], [2.782, 2.344, 6.382], [8.392, 1.434, 12.761], [6.246, 7.569, 5.672], [6.214, 5.723, 7.58], [6.608, 9.43, 13.296], [0.07, 7.983, 10.194], [1.8, 5.78, 12.278], [2.756, 3.814, 5.694], [6.211, 10.37, 6.299], [6.972, 1.839, 10.49], [10.495, 1.789, 7.933], [9.468, 9.701, 8.452], [2.093, 6.323, 6.289], [4.251, 1.66, 6.16], [5.749, 8.636, 10.927], [1.175, 2.266, 10.326], [7.941, 7.928, 9.827], [6.706, 8.83, 6.618], [8.045, 3.649, 6.314], [5.508, 8.577, 12.529], [0.388, 6.449, 12.61], [3.29, 5.213, 6.277], [5.363, 7.05, 13.217], [0.664, 1.429, 12.569], [5.274, 6.566, 9.645], [4.447, 2.673, 12.388], [5.731, 4.013, 9.282], [8.24, 9.032, 16.193], [2.724, 6.054, 13.574], [1.117, 7.121, 7.327], [8.717, 4.736, 11.54], [1.428, 1.684, 5.733], [7.371, 4.934, 5.486], [9.78, 4.975, 8.58], [0.778, 2.882, 11.777], [6.162, 5.963, 5.975], [6.855, 2.518, 6.338], [9.676, 9.382, 6.881], [8.59, 4.231, 7.754], [10.389, 1.69, 6.301], [6.296, 7.878, 9.6], [3.717, 4.89, 7.807], [0.492, 8.458, 6.636], [7.514, 7.768, 16.964], [9.094, 5.193, 10.031], [5.696, 2.467, 9.696], [9.507, 6.986, 13.237], [3.464, 9.005, 25.542], [2.553, 6.111, 17.691], [8.861, 8.202, 19.907], [1.701, 0.402, 19.673], [1.715, 2.604, 25.112], [1.715, 7.853, 25.109], [10.408, 4.443, 19.902], [6.966, 6.564, 25.478], [6.627, 8.432, 18.198], [3.464, 5.189, 24.011], [5.215, 7.852, 25.11], [9.56, 6.638, 14.807], [0.036, 0.481, 21.824], [3.752, 6.596, 15.915], [7.034, 5.36, 21.907], [10.468, 10.439, 24.011], [1.35, 3.147, 20.482], [1.53, 8.38, 19.935], [10.462, 3.755, 25.535], [5.214, 9.319, 23.722], [9.84, 5.17, 16.307], [5.193, 1.115, 21.398], [5.174, 6.531, 21.448], [0.813, 0.849, 17.889], [7.096, 4.153, 20.108], [2.787, 10.484, 14.627], [10.466, 6.565, 25.478], [3.466, 1.315, 25.484], [1.715, 4.068, 23.72], [7.18, 9.362, 19.975], [3.312, 9.248, 19.639], [8.717, 9.323, 23.718], [1.717, 1.342, 23.53], [8.718, 6.594, 23.524], [8.715, 2.602, 25.105], [10.466, 9.006, 25.536], [1.879, 1.477, 21.41], [6.962, 3.753, 25.531], [5.212, 1.34, 23.524], [6.966, 1.313, 25.475], [8.716, 6.835, 21.398], [1.703, 6.931, 21.4], [5.215, 6.591, 23.526], [6.986, 0.032, 21.856], [5.213, 2.603, 25.105], [8.714, 4.072, 23.717], [8.72, 1.343, 23.522], [10.464, 5.188, 24.01], [1.717, 6.59, 23.526], [6.965, 10.437, 24.009], [8.599, 5.541, 19.837], [3.465, 3.756, 25.538], [5.543, 4.638, 15.413], [6.964, 5.188, 24.01], [3.465, 10.438, 24.015], [3.686, 7.887, 21.174], [6.754, 7.825, 21.238], [0.456, 9.572, 17.342], [3.352, 5.424, 21.882], [3.371, 0.072, 21.848], [1.718, 9.317, 23.718], [8.716, 7.855, 25.106], [6.628, 2.493, 21.113], [3.465, 6.564, 25.482], [10.465, 1.314, 25.482], [5.212, 4.07, 23.715], [2.142, 1.61, 16.762], [6.965, 9.004, 25.535], [3.753, 2.429, 20.896], [0.041, 4.374, 17.946], [0.9, 6.576, 16.629], [7.249, 1.709, 15.589], [3.29, 4.224, 20.06], [6.342, 7.18, 16.054], [8.55, 1.446, 21.383], [9.645, 1.756, 17.264], [8.445, 6.075, 12.418], [9.751, 10.422, 12.8], [9.196, 2.19, 15.555], [6.278, 3.268, 16.417], [1.72, 5.755, 19.712], [3.447, 9.891, 17.626], [10.48, 5.485, 21.768], [8.8, 6.824, 17.257], [5.282, 9.928, 15.821], [4.82, 8.175, 16.852], [9.18, 8.577, 13.2], [4.462, 5.766, 14.244], [10.156, 8.186, 16.229], [10.405, 3.54, 15.107], [10.447, 8.003, 21.858], [7.086, 10.207, 14.982], [6.508, 3.521, 18.227], [3.657, 0.576, 16.138], [8.144, 3.922, 16.076], [8.714, 0.2, 19.825], [3.747, 7.545, 18.491], [10.376, 9.415, 20.421], [0.934, 9.536, 13.158], [4.767, 2.115, 16.221], [2.55, 10.335, 12.621], [3.287, 4.402, 18.082], [5.245, 5.118, 20.045], [5.863, 2.019, 12.912], [9.459, 0.445, 14.74], [8.992, 3.082, 20.344], [5.211, 10.228, 19.889], [9.865, 3.649, 11.916]]}, "structure_after_r2SCAN": {"cell_angstrom": [10.5, 10.5, 31.0], "elements": "O O O O O O O O O Si O O Si Si O Si Si Si O O O O O O O Si O O O O O Si O O O O O O O O O O Si Si Si O Si O O O Si O O O Si Si O O Si Si Si O Si O Si Si O O Si O Si Si O Hf O O Hf Hf Hf O O Hf Hf O O O O Hf O O O O Hf Hf Hf Hf Hf O O O O Hf Hf O O O Hf O Hf O O O Hf Hf O O Hf O O Hf O Hf O O O Hf Hf O O O O O O Hf O O O O O O O O O O Sc O Sc O O Ta Ta Ta O O O O O Sc O Ta Sc O O Sc O Ta O O O Sc O O Ta O O O O O O O", "tags": "011011101101010001010010001001110010000111001101111111010001000001001111211122121221111211221111112221122222122211212222221212211111221222121111111111111111111111111111111111111111", "positions_angstrom": [[2.528, 2.356, 8.001], [2.278, 9.263, 10.787], [9.048, 10.045, 10.971], [9.384, 2.866, 5.728], [3.222, 1.442, 12.664], [1.709, 4.006, 12.098], [4.32, 4.023, 12.965], [5.701, 1.542, 8.386], [4.436, 2.393, 10.723], [1.662, 7.87, 10.159], [9.777, 0.232, 5.997], [2.17, 6.518, 10.95], [1.121, 2.605, 8.775], [7.191, 2.175, 12.076], [4.651, 5.591, 5.458], [5.046, 5.304, 8.612], [5.757, 1.38, 6.773], [9.208, 8.878, 9.836], [10.267, 6.33, 7.813], [7.326, 3.785, 11.869], [6.161, 8.542, 8.115], [0.676, 4.146, 8.618], [3.956, 9.038, 12.778], [8.3, 8.687, 6.446], [2.06, 7.514, 8.599], [2.782, 2.344, 6.382], [8.363, 1.462, 12.955], [6.246, 7.569, 5.672], [6.214, 5.723, 7.58], [6.504, 9.162, 13.306], [0.032, 7.999, 10.202], [1.756, 5.642, 12.262], [2.756, 3.814, 5.694], [6.211, 10.37, 6.299], [6.954, 1.744, 10.527], [10.495, 1.789, 7.933], [9.468, 9.701, 8.452], [2.093, 6.323, 6.289], [4.251, 1.66, 6.16], [5.696, 8.61, 10.901], [1.183, 2.185, 10.309], [7.914, 7.874, 9.802], [6.706, 8.83, 6.618], [8.045, 3.649, 6.314], [5.409, 8.352, 12.476], [0.351, 6.27, 12.667], [3.29, 5.213, 6.277], [5.278, 6.8, 13.02], [0.576, 1.278, 12.559], [5.244, 6.559, 9.636], [4.393, 2.52, 12.343], [5.7, 3.998, 9.314], [7.831, 8.376, 16.23], [2.745, 5.976, 13.49], [1.117, 7.121, 7.327], [8.668, 4.609, 11.49], [1.428, 1.684, 5.733], [7.371, 4.934, 5.486], [9.78, 4.975, 8.58], [0.712, 2.73, 11.769], [6.162, 5.963, 5.975], [6.855, 2.518, 6.338], [9.676, 9.382, 6.881], [8.59, 4.231, 7.754], [10.389, 1.69, 6.301], [6.273, 7.86, 9.586], [3.717, 4.89, 7.807], [0.492, 8.458, 6.636], [7.006, 7.035, 16.696], [9.079, 5.178, 10.027], [5.704, 2.435, 9.708], [9.454, 6.801, 13.236], [2.966, 8.136, 25.32], [2.226, 5.446, 17.554], [8.354, 7.417, 19.645], [1.348, -0.526, 19.572], [1.217, 1.735, 24.89], [1.218, 6.984, 24.887], [9.939, 3.644, 19.66], [6.469, 5.695, 25.256], [6.111, 7.566, 17.982], [2.966, 4.32, 23.789], [4.718, 6.984, 24.888], [9.458, 6.472, 14.813], [-0.477, -0.371, 21.558], [3.377, 6.05, 15.904], [6.542, 4.547, 21.699], [9.971, 9.571, 23.789], [0.665, 1.955, 19.757], [1.067, 7.423, 19.623], [9.965, 2.886, 25.313], [4.716, 8.451, 23.5], [9.491, 4.681, 16.085], [4.696, 0.318, 21.188], [4.668, 5.724, 21.232], [0.282, 0.579, 18.037], [6.673, 3.374, 19.947], [2.553, 10.216, 14.583], [9.968, 5.696, 25.256], [2.969, 0.446, 25.262], [1.218, 3.2, 23.498], [6.668, 8.556, 19.757], [2.806, 8.451, 19.54], [8.22, 8.455, 23.496], [1.22, 0.473, 23.308], [8.221, 5.726, 23.302], [8.217, 1.733, 24.882], [9.968, 8.138, 25.314], [1.381, 0.607, 21.19], [6.465, 2.884, 25.309], [4.714, 0.472, 23.302], [6.469, 0.445, 25.253], [8.244, 6.061, 21.175], [1.221, 6.074, 21.191], [4.717, 5.723, 23.304], [6.459, -0.799, 21.65], [4.716, 1.734, 24.883], [8.217, 3.203, 23.495], [8.223, 0.475, 23.3], [9.967, 4.32, 23.788], [1.22, 5.722, 23.304], [6.468, 9.568, 23.787], [8.178, 4.761, 19.646], [2.968, 2.887, 25.315], [5.166, 4.136, 15.373], [6.467, 4.32, 23.787], [2.968, 9.569, 23.793], [3.144, 7.071, 21.096], [6.269, 7.006, 21.022], [-0.26, 9.174, 17.74], [2.892, 4.558, 21.674], [2.887, -0.766, 21.642], [1.22, 8.448, 23.496], [8.219, 6.986, 24.884], [6.106, 1.665, 20.833], [2.967, 5.695, 25.259], [9.968, 0.445, 25.259], [4.715, 3.201, 23.493], [1.83, 0.899, 17.01], [6.468, 8.136, 25.313], [3.16, 1.642, 20.78], [-0.487, 3.755, 17.718], [0.472, 6.073, 16.803], [6.942, 1.184, 15.448], [2.894, 3.405, 19.794], [5.859, 6.654, 15.621], [8.043, 0.611, 21.174], [9.372, 1.3, 16.829], [8.399, 5.876, 12.45], [9.668, 10.175, 12.763], [8.861, 1.801, 15.125], [5.964, 2.721, 16.22], [1.293, 4.798, 19.574], [2.999, 9.056, 17.484], [10.03, 4.594, 21.567], [8.201, 6.027, 17.042], [4.959, 9.382, 15.883], [4.351, 7.596, 16.828], [9.095, 8.345, 12.997], [4.439, 5.542, 14.198], [9.744, 7.684, 16.569], [10.123, 3.171, 14.846], [9.973, 7.159, 21.55], [6.819, 9.694, 15.089], [6.305, 2.95, 18.003], [3.338, 0.004, 16.189], [7.795, 3.448, 15.684], [8.122, -0.566, 19.597], [3.439, 6.751, 18.484], [9.929, 8.612, 20.002], [0.844, 9.333, 12.964], [4.452, 1.529, 16.293], [2.497, 10.161, 12.558], [2.885, 3.685, 17.85], [4.771, 4.28, 19.856], [5.814, 1.93, 12.917], [9.153, -0.116, 14.639], [8.518, 2.303, 20.226], [4.724, 9.457, 19.667], [9.789, 3.478, 11.782]]}, "run_times": ["melt and quench of 2 cells with the learned potential PET-MAD, 64 runs (180 atoms): 2,666 to 7,675 s each on 4 vCPUs (AMD EPYC, Intel Xeon).", "r²SCAN relaxation, 128 runs (180 atoms): 144 to 955 s each on 16 vCPUs (AMD EPYC, Intel Xeon).", "HSE06 single point, 4 runs (180 atoms): 532 to 933 s each on 16 vCPUs (AMD EPYC)."]}